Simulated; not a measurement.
{"material": "amorphous SiO₂/largely crystalline HfO₂ with an oxide layer of 75% Ge and 25% Pm", "family": "dipole layers between amorphous silica and largely crystalline hafnia", "design": {"dopant": "Ge", "codopant": "Pm", "share": 25}, "added_cations_1e14_per_cm2": {"Ge": 5.44, "Pm": 1.81}, "method": "Learned potentials made this structure. NEP89 quenched the two films, and PET-MAD relaxed them, and then, with every mass set to 25 u, melted the middle of the stack at 5000 K, held it at 3200 K for 4.5 ps, cooled it to 1400 K in 9 ps and then to 100 K, and relaxed it. r²SCAN in our DFT code at 500 eV (PAW, Γ point, dipole correction) then relaxed it for up to 12 steps, towards 0.12 eV/Å. Atoms tagged 0 stayed where the potentials put them, and those tagged 2 moved as one body. The undoped stacks' and crystalline oxides' values were calculated beforehand in our DFT code, with the same PAW files. A threshold shift is the vacuum step of a blank, which is the same stack with a layer of HfO₂, less this stack's. The learned potential is poor for open 4f shells, so it melted La in place of Pm, and only the DFT relaxation tells the two apart. There Pm is trivalent, with its 4f electrons held in the core, so their levels are left out of the gap.", "check_against_measurements": "This method missed its check: for six elements, differences between mean shifts were 0.32 V off, where 0.25 was allowed and predicting no change gives 0.44. That supports a large change's direction, and not its size. The other quantities are unchecked. No measured shift was compared for Ge. No measured shift was compared for Pm.", "limits": "There is no silicon channel, gate metal or fixed charge, and the layer was put at the interface by hand. The potentials have no explicit long-range electrostatics. PET-MAD's energies favour large dipoles more than r²SCAN's do, so it probably exaggerates differences between layers. The slab's free faces can set its gap. The melt's height is fixed by an assumed volume for each oxide, which the added thickness mostly repeats.", "note": "This is one small glass. Its step scatters from glass to glass by 0.6 to 1.2 V, depending on the layer, so only the mean of many is a prediction. A state's shares are as our DFT code divides it among the atoms, and another division would give other shares.", "caution": "Some of these results are doubtful; see the notes after them.", "zero_of_the_shifts": "The blank only adds HfO₂ to HfO₂, which should shift nothing, yet its vacuum step lies 0.26 ± 0.05 V from that of the stack with no layer, for an unknown cause. So the zero of these shifts is unsure by about that much, and those from the blank were mostly more negative than the measured ones. This layer's mean shift is negative from the blank and positive from the stack with no layer, so the calculation doesn't show which way it moves a threshold.", "threshold_shift_of_all_cells_V": {"mean": -0.128, "standard_error": 0.075, "cells": 126, "mean_from_the_stack_with_no_layer": 0.147}, "r2SCAN": {"vacuum_step_hafnia_less_silica_eV": -2.567, "slab_gap_eV": 2.921, "highest_filled_state_shares": {"Si": 0.01, "O": 0.95, "Hf": 0.0, "Ge": 0.04, "Pm": 0.0}, "lowest_empty_state_shares": {"Si": 0.0, "O": 0.43, "Hf": 0.57, "Ge": 0.0, "Pm": 0.0}, "threshold_shift_V": 1.406, "largest_force_left_eV_per_angstrom": 0.115, "dopants": {"Ge": {"effective_coordination_number": 4.01, "oxygen_bond_angstrom": 1.769, "share_of_its_oxygens_on_Si": 0.22, "share_of_its_oxygens_on_Hf": 0.7}, "Pm": {"effective_coordination_number": 4.85, "oxygen_bond_angstrom": 2.35, "share_of_its_oxygens_on_Si": 0.55, "share_of_its_oxygens_on_Hf": 0.73}}, "Si_O_Si_bridges": 41, "oxygens_on_one_Si": 14, "O_O_bonds": 0}, "structure_from_the_learned_potentials": {"cell_angstrom": [10.5, 10.5, 30.0], "elements": "Si Si O O Si O Si O Si Si O O O O O O Si O O Si O O Si O O O O O Si O O O O Si O O Si Si O O Si O Si Si O O Si Si O O O O O O Si O O O O O O O Si O O Si O Si Si O O Si O O O O O O Hf O Hf O O O Hf O O O O O O O Hf O O Hf O O O Hf O Hf Hf Hf Hf O Hf O Hf Hf O Hf O O O O O Hf O O Hf Hf O O Hf Hf O O O O O O O O O Hf Hf O O O Hf O Hf Hf O O Ge Ge O O O O Pm O O Ge O O Ge O Ge O O Ge Pm O O", "tags": "01010000111000011101111001001111111001100001110001010110001110011110111022211112211121111122122211112122122121122121211221212111121112221121111211111111111111111111111", "positions_angstrom": [[4.026, 0.804, 6.415], [5.932, 4.752, 13.66], [7.85, 9.579, 5.569], [8.143, 5.868, 10.207], [6.425, 9.243, 6.327], [7.815, 1.216, 8.783], [9.622, 6.257, 6.244], [5.628, 2.714, 9.062], [3.372, 9.2, 10.884], [2.666, 2.671, 10.95], [2.331, 5.785, 12.103], [0.784, 2.546, 5.724], [5.471, 4.987, 5.776], [0.204, 5.222, 5.544], [9.85, 6.064, 7.863], [6.239, 7.586, 10.083], [6.946, 2.13, 9.821], [0.849, 7.792, 11.346], [6.724, 6.075, 7.836], [6.722, 6.195, 9.47], [10.23, 4.323, 9.794], [3.483, 3.934, 10.385], [0.051, 3.365, 12.776], [9.876, 7.841, 5.897], [8.093, 5.905, 5.735], [4.932, 9.672, 10.862], [2.8, 4.302, 5.664], [1.184, 4.244, 7.737], [8.896, 4.507, 10.654], [6.361, 1.514, 11.221], [1.56, 6.185, 9.451], [2.152, 1.943, 9.613], [9.489, 4.456, 12.169], [4.703, 4.032, 9.341], [5.646, 5.139, 9.994], [3.598, 0.368, 7.949], [8.024, 10.09, 8.693], [2.041, 6.76, 10.873], [3.067, 7.08, 16.072], [4.524, 2.376, 6.259], [1.084, 0.961, 6.028], [5.212, 10.276, 5.943], [9.383, 9.387, 6.139], [6.4, 8.937, 10.93], [10.125, 0.582, 10.075], [3.75, 1.801, 11.81], [1.238, 4.073, 6.125], [2.177, 0.593, 8.737], [4.113, 4.438, 7.916], [3.698, 9.798, 16.457], [6.049, 7.687, 5.928], [3.378, 7.621, 10.531], [2.629, 0.649, 5.547], [7.725, 9.623, 10.25], [4.206, 8.235, 16.218], [6.734, 9.429, 7.929], [9.28, 9.691, 7.744], [1.032, 0.646, 7.615], [7.92, 3.293, 10.333], [1.391, 3.04, 11.879], [2.667, 9.324, 12.386], [10.432, 10.447, 5.446], [4.257, 4.004, 6.359], [6.217, 6.247, 13.054], [0.555, 3.893, 14.199], [1.16, 8.703, 12.652], [0.038, 9.878, 12.795], [0.467, 5.274, 8.757], [5.286, 2.03, 12.349], [5.57, 1.281, 13.735], [1.021, 7.793, 13.978], [6.55, 6.152, 6.242], [5.488, 9.799, 23.742], [7.954, 8.38, 22.4], [2.938, 9.923, 23.855], [8.419, 4.442, 19.47], [0.19, 9.659, 15.646], [9.916, 2.128, 15.796], [5.192, 1.167, 19.693], [10.461, 9.95, 23.898], [9.79, 1.376, 23.545], [9.738, 1.933, 12.789], [0.19, 8.261, 21.779], [5.718, 3.04, 19.611], [9.556, 4.714, 23.412], [8.462, 1.543, 19.353], [8.629, 4.963, 16.924], [1.777, 8.316, 18.193], [4.933, 2.795, 16.465], [0.237, 4.826, 21.773], [3.049, 6.58, 23.783], [7.978, 4.528, 22.228], [5.366, 4.999, 19.696], [0.553, 3.039, 23.692], [8.422, 6.406, 23.873], [6.709, 9.984, 22.172], [6.74, 6.563, 20.195], [5.402, 8.345, 21.638], [5.409, 4.963, 21.758], [6.447, 4.284, 16.296], [5.517, 1.324, 21.936], [2.728, 6.464, 18.265], [4.193, 8.262, 23.294], [1.882, 3.035, 22.166], [0.098, 4.764, 19.673], [2.705, 8.289, 21.879], [1.594, 9.986, 22.249], [3.737, 4.569, 18.331], [4.244, 1.076, 23.546], [0.037, 1.246, 19.659], [9.665, 7.677, 17.584], [9.615, 8.055, 23.45], [0.362, 6.466, 23.754], [4.1, 6.62, 19.795], [2.783, 4.828, 21.939], [9.362, 9.807, 19.504], [5.77, 1.766, 24.554], [5.456, 8.229, 19.562], [10.164, 3.072, 18.257], [8.64, 2.986, 24.254], [6.919, 6.354, 22.356], [10.038, 7.755, 15.511], [8.028, 0.896, 22.824], [7.198, 8.411, 18.403], [4.312, 4.963, 23.448], [8.123, 6.442, 18.37], [4.608, 7.813, 17.739], [7.363, 2.647, 17.04], [2.098, 3.364, 16.351], [3.469, 3.04, 23.617], [0.116, 1.125, 21.793], [0.356, 5.957, 15.614], [1.464, 6.494, 20.049], [5.541, 6.792, 23.73], [2.723, 1.171, 22.025], [1.676, 6.49, 22.185], [0.112, 4.044, 16.291], [3.457, 1.645, 18.456], [6.001, 4.319, 24.234], [1.136, 2.943, 20.23], [2.615, 10.164, 18.202], [8.431, 0.015, 16.941], [0.14, 8.198, 19.449], [6.83, 2.833, 23.314], [5.427, 8.339, 15.09], [0.782, 0.649, 17.815], [10.076, 0.553, 16.418], [10.106, 0.637, 11.703], [4.893, 4.998, 14.916], [5.438, 3.673, 12.567], [4.071, 9.855, 19.565], [1.072, 5.219, 17.969], [2.365, 5.615, 14.276], [9.465, 6.599, 19.875], [1.366, 10.129, 20.082], [6.666, 7.726, 13.875], [6.662, 10.108, 20.196], [7.23, 4.212, 14.484], [8.368, 3.06, 18.382], [6.185, 0.489, 18.099], [3.458, 3.095, 17.369], [2.341, 9.919, 9.857], [8.162, 7.706, 14.77], [7.802, 10.169, 18.625], [6.085, 0.722, 15.776], [6.756, 8.836, 12.538], [6.274, 5.532, 17.887]]}, "structure_after_r2SCAN": {"cell_angstrom": [10.5, 10.5, 30.0], "elements": "Si Si O O Si O Si O Si Si O O O O O O Si O O Si O O Si O O O O O Si O O O O Si O O Si Si O O Si O Si Si O O Si Si O O O O O O Si O O O O O O O Si O O Si O Si Si O O Si O O O O O O Hf O Hf O O O Hf O O O O O O O Hf O O Hf O O O Hf O Hf Hf Hf Hf O Hf O Hf Hf O Hf O O O O O Hf O O Hf Hf O O Hf Hf O O O O O O O O O Hf Hf O O O Hf O Hf Hf O O Ge Ge O O O O Pm O O Ge O O Ge O Ge O O Ge Pm O O", "tags": "01010000111000011101111001001111111001100001110001010110001110011110111022211112211121111122122211112122122121122121211221212111121112221121111211111111111111111111111", "positions_angstrom": [[4.026, 0.804, 6.415], [5.841, 4.677, 13.556], [7.85, 9.579, 5.569], [8.113, 5.855, 10.237], [6.425, 9.243, 6.327], [7.815, 1.216, 8.783], [9.622, 6.257, 6.244], [5.628, 2.714, 9.062], [3.348, 9.173, 10.893], [2.666, 2.636, 10.942], [2.351, 5.718, 12.081], [0.784, 2.546, 5.724], [5.471, 4.987, 5.776], [0.204, 5.222, 5.544], [9.85, 6.064, 7.863], [6.229, 7.591, 10.058], [6.938, 2.116, 9.812], [0.84, 7.701, 11.301], [6.724, 6.075, 7.836], [6.708, 6.19, 9.463], [10.226, 4.349, 9.814], [3.491, 3.891, 10.387], [0.015, 3.26, 12.712], [9.876, 7.841, 5.897], [8.093, 5.905, 5.735], [4.91, 9.644, 10.915], [2.8, 4.302, 5.664], [1.184, 4.244, 7.737], [8.875, 4.492, 10.652], [6.36, 1.44, 11.184], [1.611, 6.143, 9.423], [2.131, 1.933, 9.609], [9.455, 4.381, 12.172], [4.701, 4.026, 9.338], [5.622, 5.148, 9.993], [3.598, 0.368, 7.949], [8.024, 10.09, 8.693], [2.067, 6.695, 10.855], [3.065, 6.857, 15.926], [4.524, 2.376, 6.259], [1.084, 0.961, 6.028], [5.212, 10.276, 5.943], [9.383, 9.387, 6.139], [6.388, 8.925, 10.92], [10.13, 0.496, 10.036], [3.729, 1.742, 11.81], [1.238, 4.073, 6.125], [2.177, 0.593, 8.737], [4.113, 4.438, 7.916], [3.62, 9.592, 16.362], [6.049, 7.687, 5.928], [3.383, 7.595, 10.55], [2.629, 0.649, 5.547], [7.715, 9.622, 10.255], [4.161, 8.045, 16.116], [6.734, 9.429, 7.929], [9.28, 9.691, 7.744], [1.032, 0.646, 7.615], [7.909, 3.274, 10.33], [1.384, 2.998, 11.859], [2.599, 9.275, 12.385], [10.432, 10.447, 5.446], [4.257, 4.004, 6.359], [6.034, 6.196, 12.984], [0.519, 3.76, 14.151], [1.115, 8.59, 12.623], [-0.051, 9.729, 12.765], [0.467, 5.274, 8.757], [5.284, 1.948, 12.306], [5.586, 1.224, 13.7], [0.993, 7.614, 13.911], [6.55, 6.152, 6.242], [5.385, 9.514, 23.623], [7.851, 8.094, 22.281], [2.835, 9.637, 23.736], [8.294, 4.166, 19.334], [0.16, 9.423, 15.577], [9.877, 1.904, 15.682], [5.119, 0.888, 19.565], [10.358, 9.665, 23.78], [9.687, 1.091, 23.427], [9.714, 1.827, 12.718], [0.085, 7.964, 21.671], [5.629, 2.769, 19.467], [9.454, 4.428, 23.294], [8.356, 1.267, 19.212], [8.611, 4.738, 16.826], [1.717, 8.048, 18.083], [4.851, 2.515, 16.341], [0.129, 4.546, 21.659], [2.946, 6.295, 23.664], [7.875, 4.243, 22.11], [5.309, 4.734, 19.558], [0.45, 2.754, 23.573], [8.32, 6.12, 23.754], [6.606, 9.699, 22.054], [6.66, 6.297, 20.084], [5.295, 8.066, 21.526], [5.312, 4.667, 21.637], [6.321, 4.052, 16.155], [5.415, 1.038, 21.818], [2.662, 6.2, 18.138], [4.09, 7.977, 23.175], [1.78, 2.75, 22.048], [-0.005, 4.487, 19.559], [2.603, 8.004, 21.761], [1.491, 9.7, 22.13], [3.69, 4.303, 18.196], [4.142, 0.791, 23.427], [-0.076, 0.974, 19.542], [9.6, 7.441, 17.491], [9.512, 7.77, 23.332], [0.26, 6.18, 23.636], [4.032, 6.347, 19.657], [2.68, 4.542, 21.82], [9.273, 9.54, 19.375], [5.668, 1.481, 24.435], [5.384, 7.974, 19.441], [10.063, 2.802, 18.162], [8.537, 2.7, 24.136], [6.816, 6.069, 22.237], [10.005, 7.531, 15.41], [7.926, 0.61, 22.706], [7.124, 8.145, 18.274], [4.209, 4.678, 23.329], [8.062, 6.182, 18.235], [4.54, 7.6, 17.635], [7.288, 2.413, 16.853], [2.036, 3.129, 16.243], [3.366, 2.755, 23.498], [0.009, 0.855, 21.68], [0.388, 5.78, 15.588], [1.384, 6.219, 19.937], [5.438, 6.507, 23.611], [2.62, 0.886, 21.906], [1.573, 6.204, 22.066], [0.057, 3.832, 16.199], [3.378, 1.389, 18.356], [5.898, 4.033, 24.115], [1.041, 2.664, 20.126], [2.531, 9.906, 18.097], [8.343, -0.212, 16.791], [0.06, 7.924, 19.319], [6.727, 2.548, 23.196], [5.432, 8.249, 15.056], [0.698, 0.399, 17.719], [10.008, 0.326, 16.296], [10.063, 0.5, 11.662], [4.756, 4.771, 14.798], [5.455, 3.587, 12.451], [3.985, 9.603, 19.459], [1.011, 4.932, 17.89], [2.273, 5.444, 14.21], [9.385, 6.317, 19.756], [1.258, 9.845, 19.979], [6.635, 7.611, 13.805], [6.576, 9.823, 20.08], [7.166, 4.233, 14.397], [8.264, 2.784, 18.234], [6.108, 0.216, 17.978], [3.384, 2.822, 17.249], [2.346, 9.908, 9.856], [8.127, 7.494, 14.693], [7.722, 9.898, 18.474], [6.0, 0.521, 15.697], [6.773, 8.772, 12.526], [6.203, 5.289, 17.745]]}, "notes_on_the_results": {"known_limit": "Where our DFT code holds a lanthanide's 4f shell in the core, it uses pslibrary's PAW files with an added f projector. That projector was set by agreement with VASP, so a repeat in VASP isn't wholly independent. "}, "run_times": ["melt and quench of 2 cells with the learned potential PET-MAD, 64 runs (167 atoms): 2,065 to 4,726 s each on 4 vCPUs (AMD EPYC, Intel Xeon).", "r²SCAN relaxation in our DFT code, 127 runs (167 atoms): 105 to 1,175 s each on 16 vCPUs (AMD EPYC, Intel Xeon).", "HSE06 single point in our DFT code, 4 runs (167 atoms): 451 to 855 s each on 16 vCPUs (AMD EPYC)."]}